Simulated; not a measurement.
{"formula": "C13H10FNO", "space_group": "P-1", "property": "band gap", "method": {"name": "HSE06, without phonons or spin–orbit coupling, but for the values that name the coupling", "program": "dft", "known_error": "In our tests on crystals of molecules or rare-gas atoms, HSE06's gap was 2 to 4.6 eV narrower than our G₀W₀'s and 3.8 narrower than one measured band gap, though 0.3 above one edge of absorption."}, "notes": ["Coordinates of k are in the reciprocal axes of the conventional cell."], "structure": {"cell": {"a": 5.35, "b": 7.398, "c": 12.704, "alpha": 71.47, "beta": 81.09, "gamma": 89.67}, "sites": [["C", "2i", 0.0413, 0.2244, 0.3671], ["C", "2i", 0.0725, 0.6851, 0.8156], ["C", "2i", 0.1273, 0.6917, 0.704], ["C", "2i", 0.149, 0.2393, 0.1453], ["C", "2i", 0.204, 0.1854, 0.8162], ["C", "2i", 0.212, 0.194, 0.7047], ["C", "2i", 0.2607, 0.147, 0.3312], ["C", "2i", 0.3155, 0.1545, 0.2194], ["C", "2i", 0.378, 0.6413, 0.3444], ["C", "2i", 0.3839, 0.6523, 0.233], ["C", "2i", 0.4071, 0.2617, 0.8479], ["C", "2i", 0.4179, 0.2525, 0.9659], ["C", "2i", 0.4201, 0.2812, 0.6244], ["H", "2i", 0.0316, 0.2643, 0.995], ["H", "2i", 0.0411, 0.1154, 0.878], ["H", "2i", 0.0562, 0.1315, 0.6809], ["H", "2i", 0.2044, 0.6243, 0.8727], ["H", "2i", 0.2151, 0.574, 0.4067], ["H", "2i", 0.2967, 0.6307, 0.6736], ["H", "2i", 0.228, 0.5935, 0.2073], ["H", "2i", 0.3859, 0.0789, 0.39], ["H", "2i", 0.425, 0.2879, 0.5376], ["H", "2i", 0.4849, 0.0927, 0.1905], ["O", "2i", 0.3779, 0.7459, 0.0006], ["N", "2i", 0.1892, 0.2453, 0.0321], ["F", "2i", 0.0101, 0.7814, 0.5239]], "relaxed_in": "r²SCAN+rVV10", "starting_structure": "a measured one from the Crystallography Open Database"}, "values": {"band_gap_eV": 4.06, "gap_type": "indirect", "valence_top_at": "zone-boundary point k = (0, 0, 0.5)", "conduction_bottom_at": "zone-boundary point k = (0.5, −0.5, 0)", "least_direct_gap_eV": 4.16, "least_direct_gap_at": "zone-boundary point k = (0.5, 0.5, 0.5)", "band_gap_with_spin_orbit_eV": 4.06}, "ground_state": {"method": "r²SCAN+rVV10", "program": "dft", "energy_above_hull_meV_per_atom": 219, "band_gap_eV": 3.28, "magnetic_order": "none"}, "notes_on_the_results": {"notes": ["Spin–orbit coupling doesn't change the gap in r²SCAN on this structure, and so is taken not to change HSE06's.", "The remaining notes are on the crystal's structure and ground state.", "Its volume ends 8% smaller than in the measured structure from which it began. The calculation leaves out thermal and zero-point expansion."]}, "run_times": {"this_property": ["HSE06 single point with band energies (52 atoms, 12 k-points, bands at 6 k-points): 38 s on 16 vCPUs (Intel Xeon).", "r²SCAN single point, 2 runs (52 atoms): 9 s (24 k-points) and 23 s (96 k-points) on 16 vCPUs (Intel Xeon).", "r²SCAN single point with band energies, 2 runs (52 atoms, 24 k-points): 29 s (bands at 67 k-points) and 52 s (bands at 111 k-points) on 16 vCPUs (Intel Xeon).", "r²SCAN+SOC single point with band energies (52 atoms, 24 k-points, with a search for the band edges over many further k-points): 42 s on 16 vCPUs (Intel Xeon).", "Together these used 51 vCPU-minutes.", "Of these, the runs added for a study of the band edges with spin–orbit coupling (methods run: r²SCAN, r²SCAN+SOC) used 41 vCPU-minutes.", "A calculation may also rest on runs that weren't added for it."]}}